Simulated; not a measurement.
{"formula": "ZrVAl", "space_group": "P4mm", "property": "orbital make-up of the electronic states", "method": {"name": "r²SCAN, with Löwdin's projections of the states", "program": "our DFT code", "known_error": "In our tests on 61 crystals, our DFT code and VASP agreed within 0.05 eV on a centre and 1 point on a share nine times in ten, but another choice of orbitals often changes a share by 10 to 60% of itself, and typically moves a centre by 0.1 eV, or by 0.3 for an early metal's d and 0.7 for a metal's p."}, "notes": ["Our DFT code projects the states on free atoms' orbitals, made orthogonal by Löwdin's method, and our own script averages over energy, so counts and shares are approximate.", "A shell's centre is the mean energy of the middle 80% of its filled states, over all its element's atoms, and its marks are the means around their 10% and 90% points. Its count includes its share of the bonds, so a formally empty shell has one too.", "Energies are from the Fermi level, and states are counted down to −17 eV. A shell may have gaps between its marks, so its centre is a mean and needn't be a level. Weight in a distant band can pull a mark far out, and the centre too.", "Densities of states are of both spins, and are converged to about 5%, except beside narrow peaks and in dips. Those at the Fermi level are averaged over about 0.1 eV, so beside a steep edge they take in its tail.", "The rest of the states lies in shells that aren't named, such as most elements' outer s, or in no orbital, as between the atoms. Most metals' empty p shells aren't projected on, so their neighbours' counts and shares take in part of that weight.", "The remaining notes are on the crystal's structure and ground state.", "r²SCAN can give a metal moments that are too large, or that the real one lacks, and can choose the wrong order."], "caution": "The crystal's structure or ground state is in some doubt; see the notes after the results.", "structure": {"cell": {"a": 3.158, "c": 10.449}, "sites": [["Zr", "1a", 0, 0, 0], ["Zr", "1a", 0, 0, 0.3747], ["V", "1a", 0, 0, 0.6621], ["V", "1b", 0.5, 0.5, 0.5462], ["Al", "1b", 0.5, 0.5, 0.1845], ["Al", "1b", 0.5, 0.5, 0.8089]], "relaxed_in": "r²SCAN", "starting_structure": "a calculated one from the Alexandria database"}, "values": {"filled_shells": {"Zr 4d": {"electrons_per_atom": 3.2, "centre_eV": -1.8, "lower_mark_eV": -4.3, "upper_mark_eV": -0.4}, "V 3d": {"electrons_per_atom": 4.0, "centre_eV": -1.35, "lower_mark_eV": -2.9, "upper_mark_eV": -0.4}, "Al 3p": {"electrons_per_atom": 2.3, "centre_eV": -2.72, "lower_mark_eV": -5.8, "upper_mark_eV": -0.8}}, "states_at_the_fermi_level_per_eV_per_atom": 0.6, "mean_states_per_eV_per_atom_in_ranges_from_the_fermi_level": {"−1.5 to 0 eV": 1.06, "−0.3 to 0 eV": 0.75, "0 to 0.3 eV": 0.67, "0 to 1.5 eV": 0.77}, "shares_at_the_fermi_level_percent": {"V 3d": 45, "Zr 4d": 41, "Al 3p": 7, "the rest": 7}, "states_at_the_fermi_level_per_eV_per_atom_of_its_element": {"Zr 4d": 0.73, "V 3d": 0.81, "Al 3p": 0.13}}, "ground_state": {"method": "r²SCAN", "program": "our DFT code", "energy_above_hull_meV_per_atom": 115, "magnetic_order": "ferrimagnetic", "kind_of_order_is_decided_in_this_method": false}, "notes_on_the_results": {"notes": ["Within 1.5 eV of the Fermi level the density of states, per eV and atom and averaged over about 0.1 eV, is highest (1.40) at −0.90 eV. It stays above half of that from −1.93 to −0.12 eV, which reaches beyond those 1.5 eV. Within 1.5 eV of the Fermi level it is lowest (0.59) at −0.05 eV.", "The remaining notes are on the crystal's structure and ground state.", "Another structure of this formula, one from the Materials Project in space group Amm2, lies 54 meV per atom below the crystal."]}, "run_times": {"this_property": ["Our DFT code, r²SCAN single point with density of states (6 atoms, 484 k-points, 3,087-point k-mesh for the density of states, spin-polarised): 49 s on 16 vCPUs (Intel Xeon)."]}}